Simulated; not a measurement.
{"material": "AuSn₄ with Ag on 2 of 4 Au sites and In on 2 of 16 Sn sites", "family": "alloyed compounds of solder joints and wire bonds", "design": {"compound": "AuSn4", "pad_additive": "Ag", "pad_percent": 40, "solder_additive": "In", "solder_percent": 10}, "formula": "AuAgSn7In", "started_from": "a measured structure of the plain compound (Journal of the Less Common Metals, 1984; Crystallography Open Database 1510307)", "space_group_of_that_start": "Aea2", "method": "r²SCAN, at 0 K, with the cell and atoms relaxed and without spin–orbit coupling", "check_against_measurements": {"summary": "For plain compounds the change of volume passed its check against diffraction, where differences between two missed by 1.6 percentage points (root mean square, 106 crystals), or 2.1 for those of Fe and Co (19). So did an additive's effect on it in alloys without Fe or Co, missing by 0.8 in 10 series. The heat was compared with calorimetry on 52 crystals, and on 11 additions, whose effects it missed by 3.7 kJ for each mole of atoms, against a bar of 2.5, and the energy above rivals is unchecked.", "properties": {"change of volume": {"bar": "missed, with an error in an additive's effect of 1.01 percentage points in alloys with Fe or Co, the only ones that missed, against a bar of 1 and 1.7 for predicting no change", "least_change_taken_as_resolved": "2.2 percentage points"}, "heat of reaction": {"bar": "missed, with an error in a change of 11 kJ for each mole of atoms, against a bar of 8 and 27 for predicting no change", "least_change_taken_as_resolved": "11.1 kJ/mol of atoms"}}}, "warnings": "The compound is in the lowest of the ordered structures that were tried, which isn't always the one that is known, and it may form only when hot or under pressure. Most measured compounds of Cu, Ni, Fe and Co give out more heat than is calculated, so a positive heat needn't mean that one doesn't form. The rivals are the elements and a list of binary compounds, calculated in the same way, with no solid solutions or ternary compounds. Phonons aren't tested.", "volume_change_on_forming_from_the_solid_elements_percent": 0.08, "heat_of_formation_kJ_per_mole_of_atoms": -2.57, "energy_above_its_rivals_kJ_per_mole_of_atoms": 4.6, "rivals_lowest_mixture_by_shares_of_the_atoms": {"Sn": 0.567, "Ag3Sn": 0.133, "AuIn2": 0.15, "AuSn2": 0.15}, "largest_move_of_an_atom_on_relaxing_angstrom": 0.12, "largest_strain_of_the_cells_shape_percent": 0.6, "passes_the_test_of_stability": true, "test_of_stability": "On relaxing, no atom moves by over 0.6 Å and the cell's shape strains by at most 12%. The crystal also lies at most 5 kJ for each mole of atoms above its rivals, or, if the compound without additives already lies above its own rivals, at most 5 kJ more than that.", "volume_cubic_angstrom_per_atom": 25.425, "density_g_per_cm3": 8.168, "structure_before_relaxing": {"cell_angstrom": [[6.7488, 0.0, 0.0], [3.1925, 8.7142, 0.0], [3.1925, -1.1635, 8.6362]], "symbols": ["Ag", "Ag", "Sn", "Sn", "Sn", "Sn", "Sn", "Sn", "Sn", "Sn", "Au", "Au", "Sn", "Sn", "Sn", "Sn", "Sn", "Sn", "In", "In"], "fractional_positions": [[0.0, 0.0, 0.0], [0.0, 0.5, -0.0], [0.2416, 0.1913, 0.0274], [0.2416, 0.6879, 0.8518], [0.2416, 0.5274, 0.1913], [0.2416, 0.3518, 0.6879], [0.7182, 0.48695, 0.31815], [0.7182, 0.65395, 0.82275], [0.7182, 0.31815, 0.98695], [0.7182, 0.82275, 0.15395], [0.0, 0.5, 0.5], [0.0, -0.0, 0.5], [0.2416, 0.6913, 0.5274], [0.2416, 0.1879, 0.3518], [0.2416, 0.0274, 0.6913], [0.2416, 0.8518, 0.1879], [0.7182, 0.98695, 0.81815], [0.7182, 0.15395, 0.32275], [0.7182, 0.81815, 0.48695], [0.7182, 0.32275, 0.65395]]}, "structure_after_relaxing": {"cell_angstrom": [[6.7689, -0.0014, -0.0009], [3.1991, 8.7291, 0.0314], [3.1996, -1.1334, 8.6008]], "symbols": ["Ag", "Ag", "Sn", "Sn", "Sn", "Sn", "Sn", "Sn", "Sn", "Sn", "Au", "Au", "Sn", "Sn", "Sn", "Sn", "Sn", "Sn", "In", "In"], "fractional_positions": [[-0.01938, 0.00563, 0.00601], [-0.01636, 0.50331, 0.0031], [0.24924, 0.18879, 0.02185], [0.24117, 0.69072, 0.85145], [0.24374, 0.52874, 0.18855], [0.2488, 0.35155, 0.68444], [0.72313, 0.4873, 0.32154], [0.72265, 0.64938, 0.81594], [0.71687, 0.31985, 0.98653], [0.72426, 0.81828, 0.15777], [-0.01501, 0.50295, 0.50243], [-0.01216, 0.00312, 0.50352], [0.24183, 0.68774, 0.51922], [0.24455, 0.18967, 0.35749], [0.24734, 0.02081, 0.68911], [0.24896, 0.85731, 0.18792], [0.72448, 0.98142, 0.8163], [0.72038, 0.15558, 0.32522], [0.72174, 0.81876, 0.48772], [0.72215, 0.3195, 0.65427]]}, "additives_sites": "One ordered arrangement, the lowest that the learned potential PET-MAD found on relaxing candidates. It also gave the starting volume.", "run_times": ["search of arrangements with the learned potential PET-MAD (20 atoms): 126 s on 16 vCPUs (AMD EPYC).", "r²SCAN relaxation of the cell, 2 runs (20 atoms): 435 to 1,605 s each on 16 vCPUs (AMD EPYC).", "r²SCAN bands in the DFT code (20 atoms): 159 s on 16 vCPUs (AMD EPYC)."]}